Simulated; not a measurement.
{"fragment": "CH3CH", "formula": "C2H4", "face": "IrSi(011)", "about": "Part of a network of reactions for the thermal atomic layer deposition of IrSi on itself. The slab was cut from the crystal at rev-vdW-DF2's lattice (a = 5.556, b = 3.295, c = 6.265 Å), and is 7.4 Å thick, with its lowest 50% of atoms held and Si outermost. In rev-vdW-DF2 it had the lowest surface energy, by only 1 to 3%, of 38 endings of 9 low-index faces that aren't polar, each in its smallest cell, at chemical potentials midway between those of the film's equilibria with its two neighbouring solids. In rev-vdW-DF2's tests of this slab with Cl, CO and an adatom, a finer k-mesh than the energies' moved an energy of adsorption by up to 0.03 eV (1.6%), and more held layers by 0.07 eV (4.1%), where the percentages are of those energies' mean size.", "method": "Plane-wave PAW DFT. rev-vdW-DF2 made the structures and vibrations, from starts that learned potentials proposed, and r²SCAN+rVV10, optB88-vdW and RPBE are single points on those structures. optB88-vdW is close kin to rev-vdW-DF2, so their agreement shows little, and RPBE has no dispersion, so it binds large fragments too weakly. A star marks what is adsorbed. Each fragment is alone in its cell on a clean face, where a film that grows is crowded and rough. Energies are electronic, with no zero-point energy unless they say so. The slab is Ir48Si48, with its lowest 48 atoms held, in a cell of 1.57 nm² by 25 Å, with a dipole correction. Its k-mesh is 2×2 shifted for structures and 2×2 shifted for energies, which are extrapolated from a Gaussian smearing of 0.2 eV. Each energy had a search for lower electronic states. rev-vdW-DF2's also tested for a magnet, and the other methods have spin only where it found one. Free molecules and solids were relaxed in rev-vdW-DF2 too, in cells and meshes of their own, and each method has one cutoff for them and the slab. Atoms count as bonded within 1.22 times the sum of their covalent radii plus 0.1 Å, and hollows of different stacking aren't told apart. Wavenumbers are with the slab held still, so by the reduced mass the stretch of a bond to one of its atoms is too low, by up to about half where that atom is much the lighter.", "search": "The learned potential PET-MAD relaxed 40 starts, which were made by docking it at random sites. It then tried 16 changes to the lowest. Another learned potential relaxed 96 more starts. DFT relaxed 4 of the proposed structures.", "known_errors": ["Against 9 binding energies of H, O and small molecules on Ru, Rh and Ir, derived from measurements, the mean absolute error was 0.33 eV (29% of the mean size) in rev-vdW-DF2, 0.49 (43%) in r²SCAN+rVV10, 0.33 (29%) in optB88-vdW and 0.29 (25%) in RPBE. In rev-vdW-DF2, all of them were too strong. RPBE's error is mostly that of NH₃ and two alkanes, which it binds too weakly or not at all. In rev-vdW-DF2, 7 differences between them of over 0.2 eV (0.61 on average) were 25% off, and 100% had the right sign. So rev-vdW-DF2 missed our pass mark (0.2 eV and 25%, with differences under 50% off and 85% right in sign). Trends between faces are barely tested. No measured case had a halogen, a precursor or a large ligand, or was on Mo or a compound.", "A random 75 early fragments were searched again, about three times as hard and from another seed. In rev-vdW-DF2 that found a state over 0.1 eV lower (3% of a mean formation energy) in 6 of them, by at most 0.8 eV. The larger ones among them had had about 50 to 65 starts on PET-MAD, where later ones have 112."], "formation_energy_eV": {"reaction": "2 CH4(g) → CH3CH* + 2 H2(g)", "rev-vdW-DF2": 1.23, "r²SCAN+rVV10": 1.2, "optB88-vdW": 1.32, "RPBE": 1.96, "range": "0.76 eV, 53% of their mean size (0.12 eV without RPBE)", "signs": "agree"}, "in_rev-vdW-DF2": {"bonded": "C to 1 Ir and 1 Si", "bonds_to_the_slab_Å": {"C1–Si(s)": [1.85], "C1–Ir(s)": [2.2]}, "own_bonds_Å": {"C1–H2": 1.1, "C1–C3": 1.51, "C3–H4": 1.1, "C3–H5": 1.1, "C3–H6": 1.1}, "bader_charge_e": -0.72, "bader_charges_e": {"C1": -0.81, "H2": 0.04, "C3": 0.03, "H4": 0.01, "H5": -0.01, "H6": 0.01}, "work_function_eV": {"clean": 4.95, "with_it": 4.77}, "d_band_centre_of_the_bonded_atoms_when_clean_eV": -2.14, "largest_move_of_a_slab_atom_Å": 0.17, "wavenumbers_cm-1": "106 153 255 307 394 546 851 948 993 1065 1243 1343 1412 1426 2902 2954 2966 2981", "poses_and_their_eV_above_it_on_the_structures_mesh": [["C to 1 Ir and 1 Si", 0.0], ["C to 1 Ir and 1 Si", 0.05], ["C to 2 Ir", 0.15]], "structure_Å": "C1 0.00 0.00 1.24; H2 -0.55 0.94 1.39; C3 -0.11 -0.91 2.44; H4 0.17 -0.36 3.35; H5 0.55 -1.79 2.35; H6 -1.14 -1.28 2.58; Ir(s) -0.68 -0.91 -0.64; Si(s) 1.46 0.26 0.14"}, "run_times": ["a search for a fragment's poses with the learned potential PET-MAD (102 atoms): 132 s on 16 vCPUs (AMD EPYC).", "relaxations with a learned potential, and not DFT (102 atoms): 10 s on one shared H100.", "rev-vdW-DF2 relaxation of a slab, 5 runs (96 to 102 atoms): 55 to 349 s each on 16 vCPUs (AMD EPYC, Intel Xeon).", "rev-vdW-DF2 single point on a slab, with a search for lower electronic states, 3 runs (96 to 102 atoms): 29 to 294 s each on 16 vCPUs (AMD EPYC).", "r²SCAN+rVV10 single point on a slab, with a search for lower electronic states, 2 runs (96 to 102 atoms): 116 to 130 s each on 16 vCPUs (AMD EPYC).", "optB88-vdW single point on a slab, with a search for lower electronic states, 2 runs (96 to 102 atoms): 31 to 39 s each on 16 vCPUs (AMD EPYC).", "RPBE single point on a slab, with a search for lower electronic states, 2 runs (96 to 102 atoms): 21 to 44 s each on 16 vCPUs (AMD EPYC, Intel Xeon).", "rev-vdW-DF2 force constants of an adsorbate by finite differences in the DFT code (102 atoms): 721 s on 16 vCPUs (AMD EPYC)."]}